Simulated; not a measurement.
{"formula": "ScTi4Zn5", "space_group": "P4/mmm", "property": "altermagnetism and spin splitting", "method": {"name": "r²SCAN", "program": "dft", "known_error": "Its classing of a given order agreed with a second analysis for all 137 antiferromagnets in our tests, so it is as sure as the calculated order and structure."}, "notes": ["The remaining notes are on the crystal's structure and ground state.", "r²SCAN can give a metal moments that are too large, or that the real one lacks, and can choose the wrong order."], "caution": "The crystal's structure or ground state is in some doubt; see the notes after the results.", "structure": {"cell": {"a": 3.198, "c": 15.615}, "sites": [["Sc", "1a", 0, 0, 0], ["Ti", "2g", 0, 0, 0.2086], ["Ti", "2g", 0, 0, 0.4022], ["Zn", "1d", 0.5, 0.5, 0.5], ["Zn", "2h", 0.5, 0.5, 0.1113], ["Zn", "2h", 0.5, 0.5, 0.3057]], "relaxed_in": "r²SCAN", "starting_structure": "a calculated one from the Alexandria database"}, "values": {"is_altermagnet": false, "largest_spin_moment_within_a_sphere_μB": 0.68}, "ground_state": {"method": "r²SCAN", "program": "dft", "energy_above_hull_meV_per_atom": 34, "magnetic_order": "antiferromagnetic"}, "notes_on_the_results": {"notes": ["In the calculated order, spins are parallel out to 3.05 Å, and opposed in half of the Ti1–Ti1 pairs at 3.20 Å and in half of the Ti2–Ti2 pairs at 3.20 Å. An element's sites are numbered as they come in the structure. The real crystal's pattern can be another.", "It isn't an altermagnet, since a translation takes one spin's atoms to the other's, which makes the two spins' bands the same at every k-point. None of the orders that were searched is one.", "The remaining notes are on the crystal's structure and ground state.", "In its magnetic order, a distortion strains the crystal by up to 0.9%, which is averaged out in the structure that is given."]}}